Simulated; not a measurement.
{"formula": "Rb2CeSb2O6", "space_group": "C2/m", "property": "band gap", "method": {"name": "HSE06, without phonons or spin–orbit coupling, but for the values that name the coupling", "program": "dft", "known_error": "In our three tests on gaps that end in an empty f level, HSE06 without spin–orbit coupling lay 0 to 1.1 eV above the measured optical gap."}, "notes": ["The change that spin–orbit coupling makes to the gap is from HSE06 made self-consistent with it.", "Coordinates of k are in the reciprocal axes of the conventional cell."], "structure": {"cell": {"a": 10.606, "b": 6.119, "c": 7.372, "beta": 93.78}, "sites": [["Rb", "4i", 0.3252, 0, 0.8282], ["Ce", "2a", 0, 0, 0], ["Sb", "4i", 0.3472, 0, 0.3044], ["O", "4i", 0.1841, 0, 0.1682], ["O", "8j", 0.0798, 0.2643, 0.8298]], "relaxed_in": "r²SCAN+rVV10", "starting_structure": "a calculated one from the Alexandria database"}, "values": {"band_gap_eV": 3.29, "gap_type": "direct", "valence_top_at": "zone-boundary point k = (0.5, 0.5, −0.5)", "conduction_bottom_at": "zone-boundary point k = (0.5, 0.5, −0.5)", "least_direct_gap_eV": 3.29, "band_gap_with_spin_orbit_eV": 3.16, "least_direct_gap_with_spin_orbit_eV": 3.16}, "ground_state": {"method": "r²SCAN+rVV10", "program": "dft", "energy_above_hull_meV_per_atom": 69, "band_gap_eV": 1.97, "band_gap_with_spin_orbit_eV": 1.89, "magnetic_order": "none"}, "run_times": {"this_property": ["HSE06 single point with band energies, 2 runs (11 atoms): 39 s (18 k-points, bands at 1 k-point) and 98 s (36 k-points, bands at 5 k-points) on 16 vCPUs (Intel Xeon).", "HSE06+SOC single point with band energies (11 atoms, 18 k-points, bands at 1 k-point): 3.7 min on 16 vCPUs (Intel Xeon).", "Together these used 95 vCPU-minutes."]}}